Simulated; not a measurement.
{"step": "AlI2* → AlI* + I*", "face": "IrAl(110)", "about": "Part of a network of reactions for the thermal atomic layer deposition of IrAl on itself. The slab was cut from the crystal at rev-vdW-DF2's lattice (a = 3.006 Å), and is 6.5 Å thick, with its lowest 50% of atoms held and Al and Ir outermost. In rev-vdW-DF2 it had the lowest surface energy, by only 1 to 3%, of 8 endings of 5 low-index faces that aren't polar, each in its smallest cell, at chemical potentials midway between those of the film's equilibria with its two neighbouring solids. In rev-vdW-DF2's tests of this slab with Cl, CO and an adatom, a finer k-mesh than the energies' moved an energy of adsorption by up to 0.04 eV (2.2%), a wider cell (where the site was the same) by 0.02 eV (1.0%), and more held layers by 0.08 eV (4.1%), where the percentages are of those energies' mean size.", "method": "Plane-wave PAW DFT in our DFT code. rev-vdW-DF2 made the structures and vibrations, from starts that learned potentials proposed, and r²SCAN+rVV10, optB88-vdW and RPBE are single points on those structures. optB88-vdW is close kin to rev-vdW-DF2, so their agreement shows little, and RPBE has no dispersion, so it binds large fragments too weakly. A star marks what is adsorbed. Each fragment is alone in its cell on a clean face, where a film that grows is crowded and rough. Energies are electronic, with no zero-point energy unless they say so. The slab is Al32Ir32, with its lowest 32 atoms held, in a cell of 1.02 nm² by 25 Å, with a dipole correction. Its k-mesh is 2×2 shifted for structures and 3×3 for energies, which are extrapolated from a Gaussian smearing of 0.2 eV. Each energy had a search for lower electronic states. rev-vdW-DF2's also tested for a magnet, and the other methods have spin only where it found one. Wavenumbers are with the slab held still, so by the reduced mass the stretch of a bond to one of its atoms is too low, by up to about half where that atom is much the lighter. Reactants and products are each at their lowest found, and apart, from runs that aren't among those timed here. Atoms count as bonded within 1.22 times the sum of their covalent radii plus 0.1 Å, and hollows of different stacking aren't told apart.", "search": "The learned potential PET-MAD began 18 scans and 40 guesses with the bonds half made, and refined the lowest, which it also tried at 24 other places. Another learned potential climbed from 32 copies of the lowest tops. DFT tried 3 of the lowest paths, and a lower one may exist. Moves between sites and conformers are taken to be faster than the step. One calculator jumped between all these structures, which is the likely cause of any warning on its trajectory's energy.", "known_errors": ["Against 15 barriers of small molecules on Ru, Rh, Ir and NiAl, derived from measurements (three are those of functionals that match molecular beams, one of them RPBE), the mean absolute error was 0.41 eV (46% of the mean size) in rev-vdW-DF2, 0.50 (55%) in r²SCAN+rVV10, 0.35 (39%) in optB88-vdW and 0.16 (18%) in RPBE. On average rev-vdW-DF2 put the 7 from the gas 0.56 eV (77%) too low, the 5 splittings on the surface 0.29 eV (31%) too low and the 3 recombinations 0.28 eV (22%) too high. In rev-vdW-DF2, 29 differences between them of over 0.2 eV (0.87 on average) were 58% off, and 86% had the right sign. So rev-vdW-DF2 missed our pass mark (0.2 eV and 25%, with differences under 50% off and 85% right in sign). RPBE met it. Trends between faces are barely tested. No measured case had a halogen, a precursor or a large ligand, or was on Mo or a silicide.", "In all 26 whole reactions that were checked against tabulated enthalpies (of metal halides, carbonyls and RuO₄), all four methods put the way from the gaseous precursor to the film too far uphill, by a mean 1.6 to 1.9 eV a molecule (47% to 57% of the mean size). Their spread doesn't show this error, and how it's shared among the steps is unknown.", "A random 162 steps were searched again on PET-MAD alone, about three times as hard and from another seed. In rev-vdW-DF2 its top was over 0.1 eV lower (about 14% of a typical barrier) in 24, and that much higher in 11. Only 10 of the lower ones were converged saddles that lead to the products, and those were at most 0.5 eV lower.", "As a test of the program alone, VASP made r²SCAN+rVV10 single points on the same structures for 1099 steps of smaller fragments without spin. Its barriers differed from our DFT code's by a mean 0.004 eV (0.6% of their mean size), and by at most 0.03."], "outcome": "The top is a saddle that was converged on DFT's forces, with a negative curvature along its mode. DFT relaxations from its two sides gave the structures before and after it. Those could stop at 0.05 eV/Å, so either may be a shelf and no true minimum. It's the highest point of a path of several stages, not all of which DFT followed. This stage only stretches the bond past its limit, and the step then ends over a later saddle, 0.27 eV lower in rev-vdW-DF2.", "top_above_the_reactants_eV": {"rev-vdW-DF2": 0.14, "r²SCAN+rVV10": 0.09, "optB88-vdW": 0.17, "RPBE": 0.18, "range": "0.09 eV, 62% of their mean size (0.08 eV without RPBE)"}, "reaction_energy_eV": {"rev-vdW-DF2": -0.5, "r²SCAN+rVV10": -0.61, "optB88-vdW": -0.43, "RPBE": -0.49, "range": "0.18 eV, 35% of their mean size (0.18 eV without RPBE)", "signs": "agree"}, "rates": {"about": "By transition-state theory, at kT/h over the highest in free energy of the top and the two sides, with no tunnelling, diffusion or count of equivalent paths. Where two fragments meet, a constant is per site, and is to be multiplied by both coverages. The adsorbate's atoms vibrate harmonically on a rigid slab, with imaginary modes and those under 50 cm⁻¹ raised to that, which understates the entropy of what is loosely bound.", "°C": [200, 300, 400], "forward": {"rev-vdW-DF2_zero_point_change_to_the_top_eV": 0.0, "rev-vdW-DF2_prefactor_over_the_top_at_300_°C_per_s": "1.4e+12", "log10_rate_constant_per_s": {"rev-vdW-DF2": [10.6, 10.9, 11.1], "r²SCAN+rVV10": [11.2, 11.3, 11.5], "optB88-vdW": [10.3, 10.6, 10.9], "RPBE": [10.3, 10.6, 10.9], "range": [0.9, 0.7, 0.6], "range_without_RPBE": [0.9, 0.7, 0.6]}}, "backward": {"rev-vdW-DF2_zero_point_change_to_the_top_eV": -0.01, "rev-vdW-DF2_prefactor_over_the_top_at_300_°C_per_s": "1.9e+12", "log10_rate_constant_per_s": {"rev-vdW-DF2": [5.5, 6.7, 7.5], "r²SCAN+rVV10": [4.9, 6.2, 7.1], "optB88-vdW": [5.9, 7.0, 7.8], "RPBE": [5.3, 6.5, 7.4], "range": [1.0, 0.8, 0.7], "range_without_RPBE": [1.0, 0.8, 0.7]}}}, "in_rev-vdW-DF2": {"apart": {"AlI2*": "Al to 2 Al and 1 Ir; I to 1 Ir", "AlI*": "Al to 2 Al and 2 Ir", "I*": "I to 1 Al and 2 Ir"}, "along_the_path": {"before": {"eV_against_the_top_on_the_structures_mesh": -0.16, "parting_Al1–I2_Å": 2.68, "bonded": "Al to 1 Ir; I to 1 Ir"}, "top": {"eV_against_the_top_on_the_structures_mesh": 0.0, "parting_Al1–I2_Å": 2.91, "bonded": "Al to 2 Al and 2 Ir; I to 1 Al and 1 Ir"}, "after": {"eV_against_the_top_on_the_structures_mesh": -0.3, "parting_Al1–I2_Å": 3.55, "bonded": "Al to 2 Al and 2 Ir; I to 1 Al and 2 Ir"}}, "at_the_top": {"bonds_to_the_slab_Å": {"Al1–Ir(s)": [2.38, 2.69], "Al1–Al(s)": [2.85, 3.1], "I2–Ir(s)": [2.81], "I2–Al(s)": [2.95]}, "own_bonds_Å": {"Al1–I2": 2.91, "Al1–I3": 2.5}, "bader_charge_e": 0.74, "bader_charges_e": {"Al1": 1.81, "I2": -0.38, "I3": -0.69}, "work_function_eV": {"clean": 5.22, "with_it": 5.11}, "d_band_centre_of_the_bonded_atoms_when_clean_eV": -1.69, "largest_move_of_a_slab_atom_Å": 0.19, "wavenumbers_cm-1": "20i 16 31 56 88 108 157 211 428", "structure_Å": "Al1 0.00 0.00 1.88; I2 -2.31 -1.66 2.45; I3 1.03 -0.19 4.15; Al(s) -2.09 1.16 -0.10; Al(s) 1.50 -1.40 -0.10; Ir(s) 0.53 1.10 -0.16; Ir(s) -1.14 -1.43 -0.09; Al(s) -3.84 -1.34 -0.05"}}, "run_times": ["a search for a fragment's poses with the learned potential PET-MAD (67 atoms): 275 s on 16 vCPUs (AMD EPYC).", "a search for a step's saddles with the learned potential PET-MAD (67 atoms): 567 s on 16 vCPUs (Intel Xeon).", "rev-vdW-DF2 search for a saddle and its ends in our DFT code, with the learned potential PET-MAD choosing the steps, 5 runs (67 atoms): 279 to 1,165 s each on 16 vCPUs (AMD EPYC).", "rev-vdW-DF2 relaxation of a slab in our DFT code (64 atoms): 18 s on 16 vCPUs (AMD EPYC).", "rev-vdW-DF2 single point on a slab in our DFT code, with a search for lower electronic states, 3 runs (64 to 67 atoms): 13 to 879 s each on 16 vCPUs (AMD EPYC, Intel Xeon).", "r²SCAN+rVV10 single point on a slab in our DFT code, with a search for lower electronic states, 2 runs (64 to 67 atoms): 79 to 285 s each on 16 vCPUs (AMD EPYC, Intel Xeon).", "optB88-vdW single point on a slab in our DFT code, with a search for lower electronic states, 2 runs (64 to 67 atoms): 30 to 67 s each on 16 vCPUs (AMD EPYC, Intel Xeon).", "RPBE single point on a slab in our DFT code, with a search for lower electronic states, 2 runs (64 to 67 atoms): 19 to 30 s each on 16 vCPUs (AMD EPYC).", "searches for saddles and their ends with a learned potential, and not DFT (67 atoms): 12 s on one shared H100.", "rev-vdW-DF2 force constants of an adsorbate by finite differences in our DFT code (67 atoms): 150 s on 16 vCPUs (AMD EPYC)."]}